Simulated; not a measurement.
{"formula": "KTlGa2Br8", "space_group": "R-3", "property": "effective masses", "method": {"name": "r²SCAN+rVV10 without spin–orbit coupling or phonons, as the bare bands' conductivity masses, averaged over each edge's carriers at 300 K", "program": "The DFT code and BoltzTraP2 26.3.1"}, "notes": ["A carrier's mass is the harmonic mean over directions.", "The distance to the next band is the least at one k-point, among the states within 0.1 eV of the edge.", "Spin–orbit coupling on its heavy atoms can change the masses markedly.", "Spin–orbit coupling splits a degenerate valence top, and can make the holes' density-of-states mass lighter.", "Coordinates of k are in the reciprocal axes of the conventional cell.", "The remaining notes are on the crystal's structure and ground state.", "Without spin–orbit coupling, the gap in r²SCAN+rVV10 of a halide of Tl or Pb is typically about 10% too narrow.", "With spin–orbit coupling a gap in r²SCAN+rVV10 is usually too narrow, so it needn't be nearer the real one than the gap without."], "caution": "Some of these results are doubtful; see the notes after them.", "structure": {"cell": {"a": 6.963, "c": 28.502}, "sites": [["K", "3a", 0, 0, 0], ["Tl", "3b", 0, 0, 0.5], ["Ga", "6c", 0, 0, 0.2409], ["Br", "6c", 0, 0, 0.1595], ["Br", "18f", 0.0106, 0.3977, 0.065]], "relaxed_in": "r²SCAN+rVV10", "starting_structure": "a calculated one from the Alexandria database"}, "values": {"electron_mass_mₑ": 0.7, "electron_masses_by_direction_mₑ": {"in the ab plane": 0.53, "along c": 2.0}, "electron_density_of_states_mass_mₑ": 0.85, "effective_density_of_conduction_states_at_300_K_per_cm3": 2e+19, "conduction_bottom_at": "Γ", "distance_to_the_next_conduction_band_eV": 0.35, "hole_mass_mₑ": 9.5, "hole_masses_by_direction_mₑ": {"in the ab plane": 13, "along c": 6.1}, "hole_density_of_states_mass_mₑ": 15, "effective_density_of_valence_states_at_300_K_per_cm3": 1.4e+21, "valence_top_at": "Γ", "distance_to_the_next_valence_band_eV": 0.0}, "ground_state": {"method": "r²SCAN+rVV10", "program": "dft", "energy_above_hull_meV_per_atom": 17, "magnetic_order": "none"}, "notes_on_the_results": {"notes": ["Two bands meet at the valence top, to within 5 meV.", "With spin–orbit coupling the conduction bottom is at a point near k = (0, 0, 0.5), so the electrons' masses may differ from these."], "on_the_method": {"known_error": "We have no test on bands as narrow as its holes', whose masses depend strongly on the functional, and whose real carriers often hop as small polarons."}}, "run_times": {"this_property": ["r²SCAN+rVV10 single point with band energies, 5 runs (12 atoms, 25 k-points): from 3 s (bands at 35 k-points) to 29 s (bands at 320 k-points) on 16 vCPUs, summing to 90 s.", "r²SCAN+rVV10 single point with band energies, 2 runs (12 atoms, 25 k-points): 14 s (bands at 1 k-point) and 16 s (bands at 14 k-points) on 4 vCPUs (Intel Xeon).", "BoltzTraP2, band interpolation and Boltzmann transport (12 atoms, 11 bands, 545 irreducible k-points): 24 s on 4 vCPUs (Intel Xeon).", "Together these used 28 vCPU-minutes."]}}